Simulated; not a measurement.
{"property": "capture of carriers at a defect's level", "host": "zinc-blende InP", "formula": "InP", "space_group": "F-43m", "defect": "In on a site of P", "symbol": "In_P", "level": "(+1/0)", "series": ["Capture at the levels of In_P in zinc-blende InP", "Capture at the (+1/0) level of In_P in zinc-blende InP, alone and with a neighbouring defect", "Capture at the (+1/0) level of defects on a site of P in zinc-blende InP", "Capture at the (+1/0) level of In on an anion's site, in several hosts"], "method": "Every value is calculated by DFT, and not measured, in our plane-wave PAW DFT code. Each is under its method's name: the screened hybrid HSE06; DD-r²SCAN, which is r²SCAN with a share of 1/ε∞ = 0.103 of unscreened exact exchange; the middle-range hybrid HISS; or plain r²SCAN, whose gap is too narrow. The cell has 216 sites, on r²SCAN's lattice, with one mean-value k-point and smooth cutoffs centred on 300 eV (HSE06 and HISS) and 360 eV (DD-r²SCAN and r²SCAN). Each charge's start came from a search of many sites, shapes and spins in r²SCAN and HSE06. HSE06 relaxed those starts. To find two states that a downhill path joins, one charge's structure is then given the other charge and relaxed. Each method relaxed both states at those spins, and followed each along the line through the minima, with closed shells kept unpolarised. Lower electronic states were searched for at both minima's structures, and not at the other points. The points take a looser SCF tolerance than the default, which moved a test's energy by under 0.2 meV. Where the carrier leaves its orbital on the defect, the difference of the two curves is extended as a straight line. Levels have Kumagai and Oba's correction (Phys. Rev. B 89, 195205), and count from that method's own band edges. The ions beyond the cell are added, as a second vibration that a point charge displaces, to the relaxation energies, Huang–Rhys factors, light, barriers and cross-sections. Cross-sections follow Alkauskas, Yan and Van de Walle (Phys. Rev. B 90, 075202), on each method's anharmonic curves. All take HSE06's electron–phonon coupling with the bands within 26 meV of the edge, uncorrected for the cell's charge, and a point charge's Sommerfeld factor at HSE06's harmonic mean mass. That analysis is by our own code. There is no spin–orbit coupling, dispersion term, vibrational entropy or narrowing of the gap by vibrations.", "lab_check": {"result": "This kind missed most of the marks that were set before it was compared with measurements. Only its levels passed. The figures are HSE06's, mostly for Si, Ge and GaN, and no gate oxide or silicon nitride was checked.", "levels": "Passed in HSE06 and DD-r²SCAN, and missed in the other two. 55 of 57 were found, and missed by 0.13 eV on average (10% of the gap), and by up to 0.67. DD-r²SCAN's missed by 0.13, HISS's by 0.18 and r²SCAN's by 0.28. Differences within a host missed by 0.14 eV, which is 90% of their mean size, though those over 0.2 eV had the right sign in 93% of pairs. The only three in oxides (Ga₂O₃ and ZnO) were all about 0.4 eV too shallow (34 to 71% of their depth). HSE06's gaps of GaN and AlN are 8% too narrow, and the other hybrids' 5 to 16% too wide. Oxides' gaps may be further off.", "relaxation_energies": "Missed. 20 were too large by 0.17 eV on average (53% of the measured mean), as an offset and not a factor, and the other hybrids' were larger still. In GaN about 0.07 eV of that comes from how the measured ones are defined. Changes within a host were good to 28%, and those over 0.1 eV had the right sign in 96% of pairs. Ten phonon energies were 37% too low, largely as they leave out the ions beyond the cell.", "light": "Missed. All 16 energies were too low, by 0.45 eV on average (17%; DD-r²SCAN's missed by 12% and HISS's by 11%) and by up to 1.3 in ZnO, though changes over 0.2 eV within a host all had the right sign. Ten widths in GaN were within 11% on average, but their order was unreliable.", "cross_sections": "Missed badly. 30 of 44 got a value. The 16 that release under three times their relaxation energy were off by a median factor of 10, and by up to 10⁵. The other 14 were off by a median factor of about 6,000, and by up to 10¹⁰ or more, nearly all too low, as were all 7 at attractive centres.", "barriers": "Missed. The cross-sections' own had a value for only 11, which missed by 0.02 eV on average, or as much as their size. Of the 16 classical barriers on the curves, 8 were under 0.1 eV, and the rest were 0.12 to 2.3 eV. So a high barrier or a small cross-section here doesn't show that the real capture is slow."}, "known_error": "A random sample, of 69 levels of 25 defects, was repeated in HSE06 in a cell about twice as large, at one k-point. In gaps over 2 eV the levels moved by 0.3% of the gap on average, the relaxation energies by 1.5% of their mean and the barriers by 5% of theirs. In narrower gaps those were 1.3%, 7% and 27%, the last mostly in a few cases. Cross-sections typically moved under twofold, but at worst by over 10⁵ (in Ge). By the later, fuller set of those repeats, about one in nine distances between the minima, and one in seven Huang–Rhys factors, moved by 10% or more. Searching 26 crossings in all coordinates changed their barriers by about 20% of their mean, and lowered 5 by over 0.1 eV. In a small cell, VASP's HSE06 repeated 172 sums of the two relaxation energies to 0.3% of their mean in the wider gaps, and to 0.5% in the narrower. In one more it ended in another electronic state, and was 55% higher. A barrier that rests on an extended curve is rough. Searching 47 defects again, with three times the random moves, found a state that was over 0.1 eV lower at 5 of their 154 stable charges (3%), all in oxides.", "definitions": "Q is the mass-weighted distance along the straight line from the higher charge's minimum (x = 0) to the lower's (x = 1). A charge's relaxation energy is its energy at the other's structure above its own minimum. Its phonon energy is from the cell's curvature along Q about that minimum, and its Huang–Rhys factor counts the phonons in its relaxation. A barrier on the curves is the least classical energy at which the two states meet, with the carrier at its band's edge. Tunnelling or a crossing off the line can make a real activation energy far lower, and a repulsive centre's field adds to it. Marcus's is (released − λ)²/4λ, for the mean relaxation energy λ, where the two are within twofold. A capture is inverted if it releases more than the final charge's relaxation energy. Light's energies are vertical ones, between the level and that band's edge. They're given where they lie in the gap and both charges keep the carrier on the defect, and don't show that it glows. A width is at half height, for a Gaussian. It takes one vibration along the line for all those in the cell, and so is narrower than they would give wherever soft and stiff ones both take part. A cross-section is for direct capture by many phonons alone, into one final structure, and is the coefficient over √(3kT/m), with the density-of-states mass. It leaves out capture through excited or hydrogen-like states, other vibrations, Auger capture and light, so a real one can be far larger. The carrier is taken to be in its band, though many oxides trap holes by themselves. A host's atom between the sites, with an empty site beside it, has sometimes just swung aside by about 1 Å, with its bonds whole. A small v is a vacancy.", "notes_with_values_in_HSE06_unless_they_name_another_method": ["Some of these results are doubtful; see the notes after them."], "band_gap_eV": {"HSE06": 1.35, "DD-r²SCAN": 1.48, "HISS": 1.73, "r²SCAN": 1.03}, "level_above_valence_band_eV": {"HSE06": 0.68, "DD-r²SCAN": 0.69, "HISS": 0.83, "r²SCAN": 0.45}, "distance_between_the_minima_u½Å": {"HSE06": 3.17, "DD-r²SCAN": 3.09, "HISS": 3.06, "r²SCAN": 3.0}, "longest_move_of_an_atom_Å": {"HSE06": 0.12, "DD-r²SCAN": 0.12, "HISS": 0.12, "r²SCAN": 0.11}, "part_of_each_relaxation_energy_from_ions_beyond_the_cell_eV": 0.03, "states": [{"charge": 1, "net_spin_μB": 3, "structure_in_HSE06": "One In lies on a 4-fold site of P, with 4 In at 2.85 to 2.86 Å.", "relaxation_energy_eV": {"HSE06": 0.25, "DD-r²SCAN": 0.25, "HISS": 0.27, "r²SCAN": 0.22}, "phonon_energy_meV": {"HSE06": 13, "DD-r²SCAN": 13, "HISS": 14, "r²SCAN": 13}, "Huang_Rhys_factor": {"HSE06": 18.0, "DD-r²SCAN": 17.0, "HISS": 18.0, "r²SCAN": 15.0}}, {"charge": 0, "net_spin_μB": 2, "structure_in_HSE06": "One In lies on a 4-fold site of P, with 4 In at 2.68 to 2.81 Å.", "relaxation_energy_eV": {"HSE06": 0.28, "DD-r²SCAN": 0.27, "HISS": 0.3, "r²SCAN": 0.24}, "phonon_energy_meV": {"HSE06": 15, "DD-r²SCAN": 15, "HISS": 16, "r²SCAN": 15}, "Huang_Rhys_factor": {"HSE06": 17.0, "DD-r²SCAN": 17.0, "HISS": 17.0, "r²SCAN": 15.0}}], "electron_capture": {"reaction": "In_P(+1) + e⁻ → In_P(0)", "centre": "attractive", "energy_released_eV": {"HSE06": 0.67, "DD-r²SCAN": 0.78, "HISS": 0.9, "r²SCAN": 0.58}, "barrier_rests_on_an_extended_curve_in": "HSE06, DD-r²SCAN, HISS and r²SCAN", "barrier_on_the_curves_eV": {"HSE06": 0.12, "DD-r²SCAN": 0.21, "HISS": 0.26, "r²SCAN": 0.11}, "Marcus's_barrier_eV": {"HSE06": 0.15, "DD-r²SCAN": 0.27, "HISS": 0.33, "r²SCAN": 0.13}, "emitted_light_eV": {"HSE06": 0.39, "DD-r²SCAN": 0.51, "HISS": 0.6, "r²SCAN": 0.34}, "its_width_at_0_K_eV": {"HSE06": 0.16, "DD-r²SCAN": 0.16, "HISS": 0.17, "r²SCAN": 0.15}, "absorbed_light_that_frees_the_carrier_eV": {"HSE06": 0.92, "DD-r²SCAN": 1.03, "HISS": 1.17, "r²SCAN": 0.8}, "doubts_on_the_cross_section": "The coupling along the line is very weak, as it is where symmetry forbids it, so other vibrations, or a band just past the edge, may carry the capture. With the coupling at In_P(+1) instead, HSE06 gives 1.4e-19 cm². An attractive centre often captures much faster through its hydrogen-like states.", "direct_multiphonon_cross_section_at_300_K_cm²": {"HSE06": 1.5e-18, "DD-r²SCAN": 8.3e-20, "HISS": 1.8e-20, "r²SCAN": 2.4e-18}, "its_range_among_the_hybrids_in_decades": 1.9, "in_HSE06": {"coupling_eV_per_u½Å": 0.0005, "coupling_taken_at": "In_P(0)", "Sommerfeld_factor_at_300_K": 3.8, "coefficient_at_300_K_cm³_per_s": 6.3e-11, "cross_section_cm²": {"150 K": 2e-19, "450 K": 3.3e-18}, "its_activation_energy_near_300_K_eV": 0.06}}, "hole_capture": {"reaction": "In_P(0) + h⁺ → In_P(+1)", "centre": "neutral", "energy_released_eV": {"HSE06": 0.68, "DD-r²SCAN": 0.69, "HISS": 0.83, "r²SCAN": 0.45}, "barrier_on_the_curves_eV": {"HSE06": 0.24, "DD-r²SCAN": 0.28, "HISS": 0.39, "r²SCAN": 0.07}, "Marcus's_barrier_eV": {"HSE06": 0.16, "DD-r²SCAN": 0.18, "HISS": 0.26, "r²SCAN": 0.05}, "emitted_light_eV": {"HSE06": 0.43, "DD-r²SCAN": 0.45, "HISS": 0.56, "r²SCAN": 0.23}, "its_width_at_0_K_eV": {"HSE06": 0.15, "DD-r²SCAN": 0.15, "HISS": 0.16, "r²SCAN": 0.14}, "absorbed_light_that_frees_the_carrier_eV": {"HSE06": 0.96, "DD-r²SCAN": 0.97, "HISS": 1.13, "r²SCAN": 0.69}, "direct_multiphonon_cross_section_at_300_K_cm²": {"HSE06": 2.4e-17, "DD-r²SCAN": 9.4e-18, "HISS": 4.4e-19, "r²SCAN": 2.5e-15}, "its_range_among_the_hybrids_in_decades": 1.7, "in_HSE06": {"coupling_eV_per_u½Å": 0.011, "coupling_taken_at": "In_P(+1)", "Sommerfeld_factor_at_300_K": 1.0, "coefficient_at_300_K_cm³_per_s": 3.3e-10, "cross_section_cm²": {"150 K": 1.2e-18, "450 K": 1.3e-16}, "its_activation_energy_near_300_K_eV": 0.11}}, "agreement_between_methods": {"the_level_lies": {"in the gap's upper half": "HSE06", "in the gap's lower half": "DD-r²SCAN, HISS and r²SCAN"}, "the_lower_barrier_on_the_curves_is": {"the electron's": "HSE06, DD-r²SCAN and HISS", "neither, within 0.05 eV or both too high": "r²SCAN"}, "the_electron's_capture_is": {"inverted": "HSE06, DD-r²SCAN, HISS and r²SCAN"}, "the_hole's_capture_is": {"inverted": "HSE06, DD-r²SCAN, HISS and r²SCAN"}, "range_of_λ_among_the_hybrids_as_percent_of_its_mean": 10}, "atoms_in_HSE06": {"orbital_that_takes_the_carrier": "By Löwdin's projections at x = 0.5 and one k-point, which can make like atoms differ, it has 30% on In1 (mostly p) and 20% on In5 (mostly p), and 6% on the half of the atoms that is furthest from the defect.", "bonds_and_near_distances_that_change_most_Å_from_+1_to_0": ["In5–In1 2.865 → 2.678", "In4–In1 2.856 → 2.800", "In3–In1 2.855 → 2.806", "In2–In1 2.855 → 2.810", "P1–In6 2.565 → 2.529", "In7–P2 2.565 → 2.530"], "columns": "atom | place at x = 0, in Å from the defect's middle | move to x = 1, in Å | moments at x = 0 and 1, in μB | Bader charges likewise", "nearest_atoms": ["In1 | 0.00 0.00 0.00 | 0.04 -0.04 0.04 | 0.85 0.53 | -0.03 -0.09", "In2 | 1.65 1.65 -1.65 | -0.10 -0.01 0.01 | 0.23 0.21 | 0.76 0.74", "In3 | -1.65 -1.65 -1.65 | 0.01 0.10 0.01 | 0.23 0.20 | 0.76 0.74", "In4 | -1.65 1.65 1.65 | 0.01 -0.01 -0.12 | 0.23 0.20 | 0.76 0.74", "In5 | 1.65 -1.65 1.65 | -0.06 0.07 -0.07 | 0.23 0.02 | 0.76 0.66", "P1 | 3.00 -3.00 -0.01 | 0.03 -0.03 0.04 | 0.06 0.01 | -0.97 -0.98", "P2 | 3.00 0.01 3.00 | 0.02 -0.05 0.02 | 0.06 0.01 | -0.97 -0.98", "In6 | 4.47 -4.47 1.49 | 0.02 -0.02 0.01 | 0.02 0.00 | 0.98 0.98", "In7 | 4.47 -1.49 4.47 | 0.01 -0.01 0.01 | 0.02 0.00 | 0.98 0.98"]}, "curves_in_HSE06": {"columns": "x | Q in u½Å | the cell's energy in eV above its own minimum, of In_P(+1) | of In_P(0). Brackets mark a point that the curve leaves out, as one charge's electrons are changing their state there or before it, and a dash one that wasn't obtained.", "points": ["-3.94 | -12.49 | 2.508 | –", "-2.77 | -8.79 | 1.371 | –", "-1.75 | -5.54 | 0.579 | –", "-0.80 | -2.55 | 0.130 | (0.597)", "0.00 | 0.00 | 0.000 | 0.253", "0.25 | 0.79 | 0.013 | 0.146", "0.50 | 1.59 | 0.055 | 0.066", "0.75 | 2.38 | 0.125 | 0.017", "1.00 | 3.17 | 0.227 | 0.000", "1.72 | 5.45 | 0.709 | 0.158", "2.38 | 7.55 | 1.447 | 0.631", "3.00 | 9.51 | (2.286) | 1.436", "3.59 | 11.40 | – | 2.647"]}, "host_crystal": {"primitive_cell_Å": ["2.9534 -2.9534 0.0000", "-2.9534 0.0000 -2.9533", "2.9534 2.9534 0.0000"], "supercell_matrix": [[-3, -6, -3], [-3, 0, 3], [-3, 0, -3]], "nearest_image_Å": 17.7, "means_over_directions_in_r²SCAN": {"optical_permittivity": 9.74, "static_permittivity": 12.7, "mean_longitudinal_optical_phonon_meV": 42}, "masses_of_one_band_and_valley_in_HSE06": {"electron": {"density_of_states": 0.081, "harmonic_mean": 0.081}, "hole": {"density_of_states": 0.68, "harmonic_mean": 0.17}}}, "notes_on_the_results": {"notes_with_values_in_HSE06_unless_they_name_another_method": ["In this host bonds that should be equal can come out slightly unequal. "]}, "run_times": ["HSE06 relaxation and search for lower electronic states in our DFT code, 3 runs (216 atoms): 39 to 41 s each on one H100.", "HSE06 in our DFT code: both charges' relaxations, the points of both curves, and the searches for lower electronic states (216 atoms): 400 s on one H100.", "HSE06 relaxation of the perfect supercell, and band edges in the primitive cell, in our DFT code (216 atoms): 16 s on one H200.", "HSE06 electron–phonon couplings with the band edges in our DFT code (216 atoms): 268 s on one H100.", "DD-r²SCAN in our DFT code: both charges' relaxations, the points of both curves, and the searches for lower electronic states (216 atoms): 440 s on one H100.", "DD-r²SCAN relaxation of the perfect supercell, and band edges in the primitive cell, in our DFT code (216 atoms): 21 s on one H200.", "HISS in our DFT code: both charges' relaxations, the points of both curves, and the searches for lower electronic states (216 atoms): 403 s on one H100.", "HISS relaxation of the perfect supercell, and band edges in the primitive cell, in our DFT code (216 atoms): 27 s on one H200.", "r²SCAN in our DFT code: both charges' relaxations, the points of both curves, and the searches for lower electronic states (216 atoms): 2,697 s on 32 vCPUs (AMD EPYC 9755).", "r²SCAN relaxation of the perfect supercell, and band edges in the primitive cell, in our DFT code (216 atoms): 27 s on 32 vCPUs (AMD EPYC)."]}